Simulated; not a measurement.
{"series": "On YF₃(010), one Y atom takes one NMe₂ after another", "what_changes": "their number", "about": "These values are gathered from the members' own records, and the series may have further members that aren't given here. A pair of members is compared in the methods that have both. The methods disagree on it if two put it in opposite orders, each by more than any stated margin, and it's otherwise too close to tell if one is within that margin. Signs are counted likewise. A percentage is null where the mean size is within the margin. Agreement between methods doesn't show that they're right.", "quantities": [{"quantity": "the energy to take up the last ligand from its acid, in eV", "methods_and_checks": ["A model of a step in thermal atomic layer etching. Materials and reagents are varied systematically, so this pair needn't be a known or workable etch. Each value is the energy of its equation's right side less the left, so a large positive one is a very unfavourable step. What isn't in square brackets is a gas. Each gas is the one written molecule, though some would condense or form dimers, as those of Al and Ga do strongly. Plane-wave PAW DFT, with no zero-point terms. Learned potentials proposed the structures, r²SCAN+rVV10 converged them, and any other method is a single point on those. RPBE has no dispersion term, so can put a state that dispersion binds, as it does a large adsorbed molecule, far too high. This sort missed our check against the temperatures at which chlorosilanes and TiCl₄ begin to etch fluoride powders, which tests only an order. Over 17 cases, the energy of an atom's whole removal from one flat face in r²SCAN+rVV10 put 28 of 38 like pairs (74%) in the measured order, where the mark was 75% and chance gives 50%. Those cases rest on seven slabs, and no other ligand or sort of surface was tested. With two or more ligands on the atom, one search alone can miss a far lower form. "], "members": [{"member": "1", "note": "[surface] + HNMe₂ → [Y with 1 NMe₂] + HF. NMe₂ is dimethylamide.", "r²SCAN+rVV10": 1.44, "HSE06-D3(BJ)": 1.35, "rev-vdW-DF2": 1.42, "RPBE": 2.02, "ωB97M-V": 1.43}, {"member": "2", "note": "[Y with 1 NMe₂] + HNMe₂ → [Y with 2 NMe₂] + HF. NMe₂ is dimethylamide.", "r²SCAN+rVV10": 1.52, "HSE06-D3(BJ)": 1.46, "rev-vdW-DF2": 1.51, "RPBE": 2.26, "ωB97M-V": 1.5}, {"member": "3", "note": "[Y with 2 NMe₂] + HNMe₂ → [Y with 3 NMe₂] + HF. NMe₂ is dimethylamide. By a learned potential, the surface with 3 NMe₂ on its Y atom and 3 F fewer is metastable by about 1.9 eV.", "r²SCAN+rVV10": 3.4, "HSE06-D3(BJ)": 3.31, "rev-vdW-DF2": 3.29, "RPBE": 3.83, "ωB97M-V": 3.45}], "agreement": {"margin": 0.03, "all methods but RPBE": {"on_each_member's_sign": {"agree": 3, "disagree": 0}, "on_each_pair's_order": {"agree": 3, "disagree": 0}}, "all methods": {"on_each_member's_sign": {"agree": 3, "disagree": 0}, "on_each_pair's_order": {"agree": 3, "disagree": 0}}, "HSE06-D3(BJ) against r²SCAN+rVV10": {"on_each_member's_sign": {"agree": 3, "disagree": 0}, "on_each_pair's_order": {"agree": 3, "disagree": 0}, "mean_difference": -0.08, "mean_absolute_difference_as_percent_of_the_mean_size": 3.8, "mean_absolute_difference_in_changes_between_members_as_percent_of_their_mean_size": 1.5}, "rev-vdW-DF2 against r²SCAN+rVV10": {"on_each_member's_sign": {"agree": 3, "disagree": 0}, "on_each_pair's_order": {"agree": 3, "disagree": 0}, "mean_difference": -0.0467, "mean_absolute_difference_as_percent_of_the_mean_size": 2.2, "mean_absolute_difference_in_changes_between_members_as_percent_of_their_mean_size": 5.1}, "ωB97M-V against r²SCAN+rVV10": {"on_each_member's_sign": {"agree": 3, "disagree": 0}, "on_each_pair's_order": {"agree": 3, "disagree": 0}, "mean_difference": 0.00667, "mean_absolute_difference_as_percent_of_the_mean_size": 1.3, "mean_absolute_difference_in_changes_between_members_as_percent_of_their_mean_size": 3.6}, "RPBE against r²SCAN+rVV10": {"on_each_member's_sign": {"agree": 3, "disagree": 0}, "on_each_pair's_order": {"agree": 3, "disagree": 0}, "mean_difference": 0.583, "mean_absolute_difference_as_percent_of_the_mean_size": 27.5, "mean_absolute_difference_in_changes_between_members_as_percent_of_their_mean_size": 15.8}}}, {"quantity": "the energy for the atom to leave with its ligands, in eV", "methods_and_checks": ["A model of a step in thermal atomic layer etching. Materials and reagents are varied systematically, so this pair needn't be a known or workable etch. Each value is the energy of its equation's right side less the left, so a large positive one is a very unfavourable step. What isn't in square brackets is a gas. Each gas is the one written molecule, though some would condense or form dimers, as those of Al and Ga do strongly. Plane-wave PAW DFT, with no zero-point terms. Learned potentials proposed the structures, r²SCAN+rVV10 converged them, and any other method is a single point on those. RPBE has no dispersion term, so can put a state that dispersion binds, as it does a large adsorbed molecule, far too high. This sort missed our check against the temperatures at which chlorosilanes and TiCl₄ begin to etch fluoride powders, which tests only an order. Over 17 cases, the energy of an atom's whole removal from one flat face in r²SCAN+rVV10 put 28 of 38 like pairs (74%) in the measured order, where the mark was 75% and chance gives 50%. Those cases rest on seven slabs, and no other ligand or sort of surface was tested. With two or more ligands on the atom, one search alone can miss a far lower form. "], "members": [{"member": "1", "note": "[Y with 1 NMe₂] → [vacancy] + YF₂(NMe₂).", "r²SCAN+rVV10": 6.51, "HSE06-D3(BJ)": 5.94, "rev-vdW-DF2": 5.51, "RPBE": 2.89, "ωB97M-V": 6.64}, {"member": "2", "note": "[Y with 2 NMe₂] → [vacancy] + YF(NMe₂)₂.", "r²SCAN+rVV10": 6.46, "HSE06-D3(BJ)": 5.88, "rev-vdW-DF2": 5.42, "RPBE": 2.14, "ωB97M-V": 6.63}, {"member": "3", "note": "[Y with 3 NMe₂] → [vacancy] + Y(NMe₂)₃. By a learned potential, the surface with 3 NMe₂ on its Y atom and 3 F fewer is metastable by about 1.9 eV.", "r²SCAN+rVV10": 4.57, "HSE06-D3(BJ)": 4.04, "rev-vdW-DF2": 3.61, "RPBE": -0.01, "ωB97M-V": 4.71}], "agreement": {"margin": 0.03, "all methods but RPBE": {"on_each_member's_sign": {"agree": 3, "disagree": 0}, "on_each_pair's_order": {"agree": 2, "disagree": 0, "too_close_to_tell": 1}}, "all methods": {"on_each_member's_sign": {"agree": 2, "disagree": 0, "too_close_to_tell": 1}, "on_each_pair's_order": {"agree": 2, "disagree": 0, "too_close_to_tell": 1}}, "HSE06-D3(BJ) against r²SCAN+rVV10": {"on_each_member's_sign": {"agree": 3, "disagree": 0}, "on_each_pair's_order": {"agree": 3, "disagree": 0}, "mean_difference": -0.56, "mean_absolute_difference_as_percent_of_the_mean_size": 9.6, "mean_absolute_difference_in_changes_between_members_as_percent_of_their_mean_size": 2.6}, "rev-vdW-DF2 against r²SCAN+rVV10": {"on_each_member's_sign": {"agree": 3, "disagree": 0}, "on_each_pair's_order": {"agree": 3, "disagree": 0}, "mean_difference": -1.0, "mean_absolute_difference_as_percent_of_the_mean_size": 17.1, "mean_absolute_difference_in_changes_between_members_as_percent_of_their_mean_size": 4.1}, "ωB97M-V against r²SCAN+rVV10": {"on_each_member's_sign": {"agree": 3, "disagree": 0}, "on_each_pair's_order": {"agree": 2, "disagree": 0, "too_close_to_tell": 1}, "mean_difference": 0.147, "mean_absolute_difference_as_percent_of_the_mean_size": 2.5, "mean_absolute_difference_in_changes_between_members_as_percent_of_their_mean_size": 2.1}, "RPBE against r²SCAN+rVV10": {"on_each_member's_sign": {"agree": 2, "disagree": 0, "too_close_to_tell": 1}, "on_each_pair's_order": {"agree": 3, "disagree": 0}, "mean_difference": -4.17, "mean_absolute_difference_as_percent_of_the_mean_size": 71.4, "mean_absolute_difference_in_changes_between_members_as_percent_of_their_mean_size": 49.5}}}, {"quantity": "the energy of the whole removal from this site, in eV", "methods_and_checks": ["A model of a step in thermal atomic layer etching. Materials and reagents are varied systematically, so this pair needn't be a known or workable etch. Each value is the energy of its equation's right side less the left, so a large positive one is a very unfavourable step. What isn't in square brackets is a gas. Each gas is the one written molecule, though some would condense or form dimers, as those of Al and Ga do strongly. Plane-wave PAW DFT, with no zero-point terms. Learned potentials proposed the structures, r²SCAN+rVV10 converged them, and any other method is a single point on those. RPBE has no dispersion term, so can put a state that dispersion binds, as it does a large adsorbed molecule, far too high. This sort missed our check against the temperatures at which chlorosilanes and TiCl₄ begin to etch fluoride powders, which tests only an order. Over 17 cases, the energy of an atom's whole removal from one flat face in r²SCAN+rVV10 put 28 of 38 like pairs (74%) in the measured order, where the mark was 75% and chance gives 50%. Those cases rest on seven slabs, and no other ligand or sort of surface was tested. With two or more ligands on the atom, one search alone can miss a far lower form. "], "members": [{"member": "1", "note": "[surface] + HNMe₂ → [vacancy] + YF₂(NMe₂) + HF.", "r²SCAN+rVV10": 7.95, "HSE06-D3(BJ)": 7.29, "rev-vdW-DF2": 6.93, "RPBE": 4.91, "ωB97M-V": 8.07}, {"member": "2", "note": "[surface] + 2 HNMe₂ → [vacancy] + YF(NMe₂)₂ + 2 HF.", "r²SCAN+rVV10": 9.42, "HSE06-D3(BJ)": 8.69, "rev-vdW-DF2": 8.35, "RPBE": 6.42, "ωB97M-V": 9.56}, {"member": "3", "note": "[surface] + 3 HNMe₂ → [vacancy] + Y(NMe₂)₃ + 3 HF.", "r²SCAN+rVV10": 10.93, "HSE06-D3(BJ)": 10.16, "rev-vdW-DF2": 9.84, "RPBE": 8.09, "ωB97M-V": 11.08}], "agreement": {"margin": 0.03, "all methods but RPBE": {"on_each_member's_sign": {"agree": 3, "disagree": 0}, "on_each_pair's_order": {"agree": 3, "disagree": 0}}, "all methods": {"on_each_member's_sign": {"agree": 3, "disagree": 0}, "on_each_pair's_order": {"agree": 3, "disagree": 0}}, "HSE06-D3(BJ) against r²SCAN+rVV10": {"on_each_member's_sign": {"agree": 3, "disagree": 0}, "on_each_pair's_order": {"agree": 3, "disagree": 0}, "mean_difference": -0.72, "mean_absolute_difference_as_percent_of_the_mean_size": 7.6, "mean_absolute_difference_in_changes_between_members_as_percent_of_their_mean_size": 3.7}, "rev-vdW-DF2 against r²SCAN+rVV10": {"on_each_member's_sign": {"agree": 3, "disagree": 0}, "on_each_pair's_order": {"agree": 3, "disagree": 0}, "mean_difference": -1.06, "mean_absolute_difference_as_percent_of_the_mean_size": 11.2, "mean_absolute_difference_in_changes_between_members_as_percent_of_their_mean_size": 2.3}, "ωB97M-V against r²SCAN+rVV10": {"on_each_member's_sign": {"agree": 3, "disagree": 0}, "on_each_pair's_order": {"agree": 3, "disagree": 0}, "mean_difference": 0.137, "mean_absolute_difference_as_percent_of_the_mean_size": 1.4, "mean_absolute_difference_in_changes_between_members_as_percent_of_their_mean_size": 1.0}, "RPBE against r²SCAN+rVV10": {"on_each_member's_sign": {"agree": 3, "disagree": 0}, "on_each_pair's_order": {"agree": 3, "disagree": 0}, "mean_difference": -2.96, "mean_absolute_difference_as_percent_of_the_mean_size": 31.4, "mean_absolute_difference_in_changes_between_members_as_percent_of_their_mean_size": 6.7}}}, {"quantity": "the energy of the whole removal from the bulk crystal, in eV", "methods_and_checks": ["A model of a step in thermal atomic layer etching. Materials and reagents are varied systematically, so this pair needn't be a known or workable etch. Each value is the energy of its equation's right side less the left, so a large positive one is a very unfavourable step. What isn't in square brackets is a gas. Each gas is the one written molecule, though some would condense or form dimers, as those of Al and Ga do strongly. Plane-wave PAW DFT, with no zero-point terms. Learned potentials proposed the structures, r²SCAN+rVV10 converged them, and any other method is a single point on those. RPBE has no dispersion term, so can put a state that dispersion binds, as it does a large adsorbed molecule, far too high. This sort missed our check against the temperatures at which chlorosilanes and TiCl₄ begin to etch fluoride powders, which tests only an order. Over 17 cases, the energy of an atom's whole removal from one flat face in r²SCAN+rVV10 put 28 of 38 like pairs (74%) in the measured order, where the mark was 75% and chance gives 50%. Those cases rest on seven slabs, and no other ligand or sort of surface was tested. With two or more ligands on the atom, one search alone can miss a far lower form. "], "members": [{"member": "1", "note": "[Y's share of the crystal] + HNMe₂ → YF₂(NMe₂) + HF.", "r²SCAN+rVV10": 6.2, "HSE06-D3(BJ)": 5.82, "rev-vdW-DF2": 5.45, "RPBE": 4.01, "ωB97M-V": 6.23}, {"member": "2", "note": "[Y's share of the crystal] + 2 HNMe₂ → YF(NMe₂)₂ + 2 HF.", "r²SCAN+rVV10": 7.67, "HSE06-D3(BJ)": 7.22, "rev-vdW-DF2": 6.87, "RPBE": 5.52, "ωB97M-V": 7.72}, {"member": "3", "note": "[Y's share of the crystal] + 3 HNMe₂ → Y(NMe₂)₃ + 3 HF.", "r²SCAN+rVV10": 9.18, "HSE06-D3(BJ)": 8.69, "rev-vdW-DF2": 8.36, "RPBE": 7.2, "ωB97M-V": 9.25}], "agreement": {"margin": 0.03, "all methods but RPBE": {"on_each_member's_sign": {"agree": 3, "disagree": 0}, "on_each_pair's_order": {"agree": 3, "disagree": 0}}, "all methods": {"on_each_member's_sign": {"agree": 3, "disagree": 0}, "on_each_pair's_order": {"agree": 3, "disagree": 0}}, "HSE06-D3(BJ) against r²SCAN+rVV10": {"on_each_member's_sign": {"agree": 3, "disagree": 0}, "on_each_pair's_order": {"agree": 3, "disagree": 0}, "mean_difference": -0.44, "mean_absolute_difference_as_percent_of_the_mean_size": 5.7, "mean_absolute_difference_in_changes_between_members_as_percent_of_their_mean_size": 3.7}, "rev-vdW-DF2 against r²SCAN+rVV10": {"on_each_member's_sign": {"agree": 3, "disagree": 0}, "on_each_pair's_order": {"agree": 3, "disagree": 0}, "mean_difference": -0.79, "mean_absolute_difference_as_percent_of_the_mean_size": 10.3, "mean_absolute_difference_in_changes_between_members_as_percent_of_their_mean_size": 2.3}, "ωB97M-V against r²SCAN+rVV10": {"on_each_member's_sign": {"agree": 3, "disagree": 0}, "on_each_pair's_order": {"agree": 3, "disagree": 0}, "mean_difference": 0.05, "mean_absolute_difference_as_percent_of_the_mean_size": 0.7, "mean_absolute_difference_in_changes_between_members_as_percent_of_their_mean_size": 1.3}, "RPBE against r²SCAN+rVV10": {"on_each_member's_sign": {"agree": 3, "disagree": 0}, "on_each_pair's_order": {"agree": 3, "disagree": 0}, "mean_difference": -2.11, "mean_absolute_difference_as_percent_of_the_mean_size": 27.4, "mean_absolute_difference_in_changes_between_members_as_percent_of_their_mean_size": 7.0}}}, {"quantity": "the energy to take up the last ligand from another reagent, in eV", "methods_and_checks": ["A model of a step in thermal atomic layer etching. Materials and reagents are varied systematically, so this pair needn't be a known or workable etch. Each value is the energy of its equation's right side less the left, so a large positive one is a very unfavourable step. What isn't in square brackets is a gas. Each gas is the one written molecule, though some would condense or form dimers, as those of Al and Ga do strongly. Plane-wave PAW DFT, with no zero-point terms. Learned potentials proposed the structures, r²SCAN+rVV10 converged them, and any other method is a single point on those. RPBE has no dispersion term, so can put a state that dispersion binds, as it does a large adsorbed molecule, far too high. This sort missed our check against the temperatures at which chlorosilanes and TiCl₄ begin to etch fluoride powders, which tests only an order. Over 17 cases, the energy of an atom's whole removal from one flat face in r²SCAN+rVV10 put 28 of 38 like pairs (74%) in the measured order, where the mark was 75% and chance gives 50%. Those cases rest on seven slabs, and no other ligand or sort of surface was tested. With two or more ligands on the atom, one search alone can miss a far lower form. "], "members": [{"member": "1", "note": "[surface] + Ga(NMe₂)₃ → [Y with 1 NMe₂] + GaF(NMe₂)₂.", "r²SCAN+rVV10": 0.7, "HSE06-D3(BJ)": 0.67, "rev-vdW-DF2": 0.73, "RPBE": 1.11, "ωB97M-V": 0.73}, {"member": "2", "note": "[Y with 1 NMe₂] + Ga(NMe₂)₃ → [Y with 2 NMe₂] + GaF(NMe₂)₂.", "r²SCAN+rVV10": 0.79, "HSE06-D3(BJ)": 0.77, "rev-vdW-DF2": 0.82, "RPBE": 1.35, "ωB97M-V": 0.8}, {"member": "3", "note": "[Y with 2 NMe₂] + Ga(NMe₂)₃ → [Y with 3 NMe₂] + GaF(NMe₂)₂. By a learned potential, the surface with 3 NMe₂ on its Y atom and 3 F fewer is metastable by about 1.9 eV.", "r²SCAN+rVV10": 2.66, "HSE06-D3(BJ)": 2.63, "rev-vdW-DF2": 2.6, "RPBE": 2.92, "ωB97M-V": 2.75}], "agreement": {"margin": 0.03, "all methods but RPBE": {"on_each_member's_sign": {"agree": 3, "disagree": 0}, "on_each_pair's_order": {"agree": 3, "disagree": 0}}, "all methods": {"on_each_member's_sign": {"agree": 3, "disagree": 0}, "on_each_pair's_order": {"agree": 3, "disagree": 0}}, "HSE06-D3(BJ) against r²SCAN+rVV10": {"on_each_member's_sign": {"agree": 3, "disagree": 0}, "on_each_pair's_order": {"agree": 3, "disagree": 0}, "mean_difference": -0.0267, "mean_absolute_difference_as_percent_of_the_mean_size": 1.9, "mean_absolute_difference_in_changes_between_members_as_percent_of_their_mean_size": 0.5}, "rev-vdW-DF2 against r²SCAN+rVV10": {"on_each_member's_sign": {"agree": 3, "disagree": 0}, "on_each_pair's_order": {"agree": 3, "disagree": 0}, "mean_difference": 0.0, "mean_absolute_difference_as_percent_of_the_mean_size": 2.9, "mean_absolute_difference_in_changes_between_members_as_percent_of_their_mean_size": 4.6}, "ωB97M-V against r²SCAN+rVV10": {"on_each_member's_sign": {"agree": 3, "disagree": 0}, "on_each_pair's_order": {"agree": 3, "disagree": 0}, "mean_difference": 0.0433, "mean_absolute_difference_as_percent_of_the_mean_size": 3.1, "mean_absolute_difference_in_changes_between_members_as_percent_of_their_mean_size": 4.1}, "RPBE against r²SCAN+rVV10": {"on_each_member's_sign": {"agree": 3, "disagree": 0}, "on_each_pair's_order": {"agree": 3, "disagree": 0}, "mean_difference": 0.41, "mean_absolute_difference_as_percent_of_the_mean_size": 29.6, "mean_absolute_difference_in_changes_between_members_as_percent_of_their_mean_size": 15.3}}}, {"quantity": "the energy of the whole removal from this site by that reagent, in eV", "methods_and_checks": ["A model of a step in thermal atomic layer etching. Materials and reagents are varied systematically, so this pair needn't be a known or workable etch. Each value is the energy of its equation's right side less the left, so a large positive one is a very unfavourable step. What isn't in square brackets is a gas. Each gas is the one written molecule, though some would condense or form dimers, as those of Al and Ga do strongly. Plane-wave PAW DFT, with no zero-point terms. Learned potentials proposed the structures, r²SCAN+rVV10 converged them, and any other method is a single point on those. RPBE has no dispersion term, so can put a state that dispersion binds, as it does a large adsorbed molecule, far too high. This sort missed our check against the temperatures at which chlorosilanes and TiCl₄ begin to etch fluoride powders, which tests only an order. Over 17 cases, the energy of an atom's whole removal from one flat face in r²SCAN+rVV10 put 28 of 38 like pairs (74%) in the measured order, where the mark was 75% and chance gives 50%. Those cases rest on seven slabs, and no other ligand or sort of surface was tested. With two or more ligands on the atom, one search alone can miss a far lower form. "], "members": [{"member": "1", "note": "[surface] + Ga(NMe₂)₃ → [vacancy] + YF₂(NMe₂) + GaF(NMe₂)₂.", "r²SCAN+rVV10": 7.22, "HSE06-D3(BJ)": 6.61, "rev-vdW-DF2": 6.24, "RPBE": 4.0, "ωB97M-V": 7.37}, {"member": "2", "note": "[surface] + 2 Ga(NMe₂)₃ → [vacancy] + YF(NMe₂)₂ + 2 GaF(NMe₂)₂.", "r²SCAN+rVV10": 7.95, "HSE06-D3(BJ)": 7.33, "rev-vdW-DF2": 6.97, "RPBE": 4.59, "ωB97M-V": 8.16}, {"member": "3", "note": "[surface] + 3 Ga(NMe₂)₃ → [vacancy] + Y(NMe₂)₃ + 3 GaF(NMe₂)₂.", "r²SCAN+rVV10": 8.72, "HSE06-D3(BJ)": 8.11, "rev-vdW-DF2": 7.76, "RPBE": 5.36, "ωB97M-V": 8.99}], "agreement": {"margin": 0.03, "all methods but RPBE": {"on_each_member's_sign": {"agree": 3, "disagree": 0}, "on_each_pair's_order": {"agree": 3, "disagree": 0}}, "all methods": {"on_each_member's_sign": {"agree": 3, "disagree": 0}, "on_each_pair's_order": {"agree": 3, "disagree": 0}}, "HSE06-D3(BJ) against r²SCAN+rVV10": {"on_each_member's_sign": {"agree": 3, "disagree": 0}, "on_each_pair's_order": {"agree": 3, "disagree": 0}, "mean_difference": -0.613, "mean_absolute_difference_as_percent_of_the_mean_size": 7.7, "mean_absolute_difference_in_changes_between_members_as_percent_of_their_mean_size": 0.7}, "rev-vdW-DF2 against r²SCAN+rVV10": {"on_each_member's_sign": {"agree": 3, "disagree": 0}, "on_each_pair's_order": {"agree": 3, "disagree": 0}, "mean_difference": -0.973, "mean_absolute_difference_as_percent_of_the_mean_size": 12.2, "mean_absolute_difference_in_changes_between_members_as_percent_of_their_mean_size": 1.3}, "ωB97M-V against r²SCAN+rVV10": {"on_each_member's_sign": {"agree": 3, "disagree": 0}, "on_each_pair's_order": {"agree": 3, "disagree": 0}, "mean_difference": 0.21, "mean_absolute_difference_as_percent_of_the_mean_size": 2.6, "mean_absolute_difference_in_changes_between_members_as_percent_of_their_mean_size": 8.0}, "RPBE against r²SCAN+rVV10": {"on_each_member's_sign": {"agree": 3, "disagree": 0}, "on_each_pair's_order": {"agree": 3, "disagree": 0}, "mean_difference": -3.31, "mean_absolute_difference_as_percent_of_the_mean_size": 41.6, "mean_absolute_difference_in_changes_between_members_as_percent_of_their_mean_size": 9.3}}}]}